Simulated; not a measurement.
{"formula": "CsBaSb", "space_group": "P6_3/mmc", "property": "spin–orbit splittings at the band edges", "method": {"name": "r²SCAN with spin–orbit coupling", "program": "dft", "known_error": "In our tests on 11 semiconductors with no atom heavier than tellurium, r²SCAN's split-off energies were typically 5% under the measured ones (in Carrier and Wei, arXiv:cond-mat/0403409), while its gaps are usually too narrow, and its spin splittings have had only one test against measurement (Sakano et al., arXiv:1205.3005)."}, "notes": ["The bands, and so the gap, were made self-consistent with spin–orbit coupling, with no atom moved.", "The crystal has an inversion, which with time reversal keeps every level twofold, so no band's spins are split.", "The remaining notes are on the crystal's structure and ground state.", "Without spin–orbit coupling, a narrow gap in r²SCAN+rVV10 of a compound of Sb, Te, Hg or Tl can be too wide as well as too narrow."], "caution": "Some of these results are doubtful; see the notes after them.", "structure": {"cell": {"a": 6.172, "c": 7.514}, "sites": [["Cs", "2a", 0, 0, 0], ["Ba", "2c", "1/3", "2/3", 0.25], ["Sb", "2d", "1/3", "2/3", 0.75]], "relaxed_in": "r²SCAN+rVV10", "starting_structure": "a calculated one from the Alexandria database"}, "values": {"r²SCAN_gap_without_the_coupling_eV": 0.86, "r²SCAN_gap_with_the_coupling_eV": 0.82, "valence_top_at": "Γ", "conduction_bottom_at": "K", "valence_spin_splitting_meV": 0, "valence_spin_splitting_coefficient_α_eV_Å": 0, "conduction_spin_splitting_meV": 0, "conduction_spin_splitting_coefficient_α_eV_Å": 0}, "ground_state": {"method": "r²SCAN+rVV10", "program": "dft", "energy_above_hull_meV_per_atom": 0, "magnetic_order": "none"}, "notes_on_the_results": {"notes": ["Without the coupling, the valence edge at Γ has three levels within 914 meV. With it, the second pair of levels there lies 794 meV lower than the first, and the third 1.20 eV lower. The closest fit to one threefold level has a split-off energy of 524 meV. That doesn't count as a value, since levels so far apart may be unrelated, and fit by chance.", "Without the coupling, the conduction edge isn't a threefold level that lies clear of the other bands, so it gets no split-off energy."]}, "run_times": {"this_property": ["r²SCAN single point, 2 runs (6 atoms): 7 s (48 k-points) and 9 s (180 k-points) on 4 vCPUs (Intel Xeon).", "r²SCAN single point with band energies, 2 runs (6 atoms, 100 k-points): 10 s (bands at 6 k-points) and 20 s (bands at 69 k-points) on 4 vCPUs (Intel Xeon).", "r²SCAN+SOC single point with band energies (6 atoms, 100 k-points, with a search for the band edges over many further k-points): 13 s on 16 vCPUs (Intel Xeon).", "Together these used 6.5 vCPU-minutes."]}}